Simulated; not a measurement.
{"formula": "CaSeO4", "space_group": "I4_1/a", "property": "Bader charges", "method": {"name": "r²SCAN, with Bader's analysis of the density", "program": "our DFT code", "known_error": "In our tests on over 100 crystals, our DFT code's and VASP's mean charges of an element differed by 0.01 e in the median, and by about 0.3 e at most, in perchlorates, where our DFT code's match a calculation with all the electrons."}, "notes": ["A Bader charge is not an oxidation state: in a salt it's usually smaller, and in an alloy it also counts how the atoms share the space.", "Our own script averages the atoms' charges, and gives any maximum of the density on a bond between two like atoms of a non-metal or metalloid to those atoms.", "The remaining notes are on the crystal's structure and ground state.", "The gap in r²SCAN is typically 20 to 30% too narrow, by our tests."], "structure": {"origin_choice": 2, "cell": {"a": 5.055, "c": 11.631}, "sites": [["Ca", "4a", 0, 0.25, 0.125], ["Se", "4b", 0, 0.25, 0.625], ["O", "16f", 0.1319, 0.009, 0.7014]], "relaxed_in": "r²SCAN", "starting_structure": "a calculated one from the Materials Project"}, "values": {"mean_charges_e": {"Ca": 1.69, "Se": 3.02, "O": -1.18}, "mean_basin_volumes_Å3": {"Ca": 11.8, "Se": 7.3, "O": 13.8}}, "ground_state": {"method": "r²SCAN", "program": "our DFT code", "energy_above_hull_meV_per_atom": 0, "magnetic_order": "none"}, "run_times": {"this_property": ["Our DFT code, r²SCAN single point with Bader charges (12 atoms, 256 k-points): 26 s on 4 vCPUs (Intel Xeon)."]}}